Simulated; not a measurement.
{"formula": "Hf(HPO4)2·H2O", "space_group": "P2_1/c", "property": "band gap under pressure", "method": {"name": "r²SCAN+rVV10, from cells of slightly less and more volume with the shape and atoms relaxed, at 0 K", "program": "dft", "known_error": "In our tests of r²SCAN on nine mostly stiff crystals without moments, the gap's dE/d ln V was on average 1.0 eV from the measured one and its dE/dP 7 meV per GPa, though a soft crystal's error per GPa can be many times that."}, "notes": ["Its molecules, chains or layers are only weakly bound to one another, so the modulus, and any slope per GPa, is rough.", "The slopes leave out spin–orbit coupling, which can change them.", "The remaining notes are on the crystal's structure and ground state.", "The gap in r²SCAN+rVV10 is typically 20 to 30% too narrow, by our tests."], "caution": "Some of these results are doubtful; see the notes after them.", "values": {"gap_slope_with_pressure_meV_per_GPa": -14.3, "gap_slope_with_log_volume_eV": 0.35, "least_direct_gap_slope_with_log_volume_eV": 0.06, "hydrostatic_bulk_modulus_GPa": 24.1}, "structure": {"cell": {"a": 8.872, "b": 5.125, "c": 16.065, "beta": 111.76}, "sites": [["Hf", "4e", 0.2412, 0.2498, 0.4892], ["H", "4e", 0.16, 0.1012, 0.2437], ["H", "4e", 0.2073, 0.6189, 0.2508], ["H", "4e", 0.3251, 0.77, 0.3305], ["H", "4e", 0.4286, 0.7416, 0.7302], ["P", "4e", -0.0057, 0.7502, 0.3845], ["P", "4e", 0.4779, 0.757, 0.6074], ["O", "4e", 0.0476, 0.0296, 0.9112], ["O", "4e", 0.0933, 0.2416, 0.7207], ["O", "4e", 0.1243, 0.1554, 0.5737], ["O", "4e", 0.138, 0.5642, 0.9068], ["O", "4e", 0.2719, 0.722, 0.7658], ["O", "4e", 0.3336, 0.5785, 0.5622], ["O", "4e", 0.3704, 0.1668, 0.908], ["O", "4e", 0.437, 0.0377, 0.5737], ["O", "4e", 0.4769, 0.2459, 0.7893]], "relaxed_in": "r²SCAN+rVV10", "starting_structure": "a calculated one from the Materials Project"}, "ground_state": {"method": "r²SCAN+rVV10", "program": "dft", "energy_above_hull_meV_per_atom": 0, "band_gap_eV": 6.34, "band_gap_with_spin_orbit_eV": 6.29, "magnetic_order": "none"}, "notes_on_the_results": {"notes": ["With 2% less and more volume (steps of 0.02 in ln V), and the shape and atoms relaxed, the pressure changes by +0.52 and −0.45 GPa, which is a bulk modulus of 24.1 GPa. Each 1% of volume changes a by 0.28%, b by 0.32% and c by 0.40%, and the angles too.", "The r²SCAN+rVV10 gap changes by −9 meV when squeezed and by +5 meV when stretched, so dE/d ln V is 0.35 eV and dE/dP is −14.3 meV per GPa. The two sides differ, so that slope is rough.", "The least direct gap changes by −5 meV when squeezed and by −3 meV when stretched, so its dE/d ln V is 0.06 eV and its dE/dP is −2.4 meV per GPa. The two sides differ, so that slope is rough.", "A slope of under 1 eV in the volume is within the method's error, so even its sign is unsure."]}, "run_times": {"this_property": ["r²SCAN+rVV10 relaxation in a fixed cell, 7 runs (64 atoms, 60 k-points): from 15 s (1 step) to 2.2 min (9 steps) on 16 vCPUs, summing to 7.4 min.", "r²SCAN+rVV10 single point with band energies, 3 runs (64 atoms, 18 k-points): from 14 s (bands at 32 k-points) to 41 s (bands at 43 k-points) on 16 vCPUs, summing to 77 s.", "Together these used 2.3 vCPU-hours."]}}